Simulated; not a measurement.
{"formula": "Li3AlN2", "space_group": "Ia-3", "property": "Seebeck coefficient against doping and temperature", "of": {"carriers": "holes"}, "method": {"name": "Boltzmann equation at a constant relaxation time, on r²SCAN's bands with spin–orbit coupling", "program": "The DFT code and BoltzTraP2 26.3.1", "known_error": "In our only tests with gaps over 1 eV in r²SCAN, on three oxides and TiCoSb, whose gaps reach 2.2 eV, it fell short of all 14 measured coefficients, typically by a third."}, "notes": ["BoltzTraP2 interpolated the bands from 108 k-points that symmetry leaves distinct, and misses further points near the edges by about 2 meV.", "Each mass is that of one parabolic band with as many holes and the same conductivity or Seebeck coefficient.", "While one sign of carrier conducts, the coefficient depends on how the relaxation time changes with energy, and not on its length. The second set of values has scattering in proportion to the density of states, which in doped crystals missed measurements by more, nearly always falling short, and sometimes had the wrong sign.", "Doping only moves the Fermi level in the static crystal's bands, which is crude at 10²¹ per cm³. Phonon drag and polarons are left out, and whether the crystal can be so doped or so heated isn't calculated.", "The remaining notes are on the crystal's structure and ground state.", "The gap in r²SCAN is typically 20 to 30% too narrow, by our tests."], "caution": "Some of these results are doubtful; see the notes after them.", "structure": {"cell": {"a": 9.425}, "sites": [["Li", "48e", 0.1112, 0.1515, 0.3757], ["Al", "16c", 0.1154, 0.1154, 0.1154], ["N", "8a", 0, 0, 0], ["N", "24d", 0.217, 0, 0.25]], "relaxed_in": "r²SCAN", "starting_structure": "a measured one from the Crystallography Open Database"}, "values": {"net_doping_per_cm3": [1e+18, 1e+19, 1e+20, 1e+21], "seebeck_coefficient_microvolt_per_K": {"300 K": [750, 552, 354, 158], "600 K": [804, 606, 408, 209], "900 K": [839, 641, 443, 245]}, "seebeck_coefficient_with_scattering_by_density_of_states_microvolt_per_K": {"300 K": [718, 520, 322, 130], "600 K": [779, 580, 382, 184], "900 K": [816, 617, 419, 221]}, "conductivity_over_relaxation_time_1e18_per_ohm_m_s": {"300 K": [0.015, 0.15, 1.5, 14], "600 K": [0.011, 0.11, 1.1, 9.9], "900 K": [0.008, 0.08, 0.79, 7.5]}, "fermi_level_below_the_valence_band_top_eV": {"300 K": [-0.17, -0.11, -0.05, 0.02], "600 K": [-0.39, -0.27, -0.15, -0.02], "900 K": [-0.63, -0.45, -0.27, -0.09]}, "conductivity_mass_in_electron_masses": {"300 K": [1.9, 1.9, 1.9, 2.0], "600 K": [2.6, 2.6, 2.7, 2.8], "900 K": [3.5, 3.5, 3.6, 3.8]}, "seebeck_mass_in_electron_masses": {"300 K": [7.3, 7.3, 7.3, 6.6], "600 K": [5.6, 5.6, 5.5, 5.2], "900 K": [4.9, 4.9, 4.8, 4.7]}, "highest_power_factor_over_relaxation_time_1e10_W_per_m_K2_s": {"300 K": 35, "600 K": 43, "900 K": 45}, "doping_at_that_power_factor_per_cm3": {"300 K": 8e+20, "600 K": 1e+21, "900 K": 1e+21}, "seebeck_coefficient_at_that_power_factor_microvolt_per_K": {"300 K": 178, "600 K": 209, "900 K": 245}, "gap_of_these_bands_eV": 3.57}, "ground_state": {"method": "r²SCAN", "program": "dft", "energy_above_hull_meV_per_atom": 0, "magnetic_order": "none"}, "notes_on_the_results": {"notes": ["The bands have a gap of 3.57 eV, against a gap of 3.57 eV without spin–orbit coupling.", "Within 0.3 eV of their top, the valence bands have maxima at Γ (one valley, shared by 2 bands), at Γ (one valley, 0.02 eV lower), at N (6 valleys, 0.03 eV lower), at H (one valley, shared by 2 bands, 0.04 eV lower) and further off at other points. Valleys with a barrier of under 15 meV between them count as one.", "The highest power factor is sought among the dopings of 10¹⁷ to 10²¹ per cm³ that give the coefficient the carriers' own sign, and leave the Fermi level within 0.5 eV of the gap. At 600 and 900 K it is still rising at one of those limits."]}, "run_times": {"this_property": ["r²SCAN+SOC single point with band energies, 3 runs (48 atoms, 3×3×3 k-mesh): from 16 s (bands at 11 k-points) to 50 s (bands at 75 k-points) on 16 vCPUs (AMD EPYC), summing to 1.9 min.", "BoltzTraP2, band interpolation and Boltzmann transport (48 atoms, 24 bands, 108 irreducible k-points): 5 s on 4 vCPUs (Intel Xeon).", "BoltzTraP2, band interpolation and search for valleys (48 atoms, 24 bands, 108 irreducible k-points): 2 s on 4 vCPUs (Intel Xeon).", "Together these used 30 vCPU-minutes."]}}